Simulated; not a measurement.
{"formula": "PdSe", "space_group": "P4_2/mbc", "property": "relaxed structure and ground state", "method": {"name": "PBE0", "program": "dft", "in_general": "The crystal is relaxed with density functional theory in a plane-wave PAW code, using PBE0, a hybrid functional with a quarter of exact exchange, with spin. DFT starts from a learned potential's guess (PET-MAD or PET-OMat) where that lies near the starting structure, and from the starting structure too where the guess goes far. A few collinear magnetic orders are tried wherever a moment survives, and the relaxation keeps the starting symmetry unless such an order lowers it. All this is at 0 K, for perfectly ordered crystals, without zero-point energy, spin–orbit coupling, a Hubbard U or long-range dispersion forces. Here r²SCAN relaxes each crystal first and searches its magnetic orders. PBE0 then relaxes it again on a coarser k-mesh, and its energy is corrected to the usual mesh by the change that r²SCAN shows between the two. In HSE06, where we tested it, that leaves an error of about 2 meV per atom in an insulator, and up to 20 in a metal. Where both functionals give a crystal no moments and a gap of over 0.15 eV, and r²SCAN shows that the coarser mesh displaces its structure, that is corrected in the same way.", "caveats": ["Here k is in the reciprocal axes of the conventional cell. PBE0 is meant for wide gaps. In our tests, those that it put under 5 eV were 0.5 eV too wide on average, though ZnO's and AgCl's were a little too narrow."]}, "values": {"volume_Å3_per_atom": 19.92, "density_g_per_cm3": 7.73, "formation_energy_eV_per_atom": -0.522, "band_gap_eV": 1.52, "least_direct_gap_eV": 1.58, "magnetic_order": "none"}, "structure": {"cell": {"a": 11.63, "c": 7.069}, "sites": [["Pd", "8g", 0.1129, 0.6129, 0.25], ["Pd", "8h", 0.0444, 0.1329, 0], ["Pd", "8h", 0.231, 0.3589, 0], ["Se", "8g", 0.4038, 0.9038, 0.25], ["Se", "16i", 0.1112, 0.8236, 0.2224]], "relaxed_in": "PBE0", "starting_structure": "a measured one from the Crystallography Open Database", "before_relaxation": {"space_group": "P4_2/mbc", "cell": {"a": 11.565, "c": 6.998}, "sites": [["Pd", "8g", 0.1126, 0.6126, 0.25], ["Pd", "8h", 0.0451, 0.1307, 0], ["Pd", "8h", 0.2318, 0.3578, 0], ["Se", "8g", 0.4033, 0.9033, 0.25], ["Se", "16i", 0.1101, 0.823, 0.2248]]}}, "measured": ["Measured at 153 K: a = 11.565 Å and c = 6.998 Å (Zeitschrift für Kristallographie - New Crystal Structures 216, 485, 2001; COD 8101145). The relaxed volume is 2.1% larger. In the measured cell, the relaxed fractional coordinates put every atom within 0.03 Å of its measured place."], "notes_on_the_results": {"notes": ["Relaxed PdSe: space group P4_2/mbc, 48 atoms in the primitive cell, 19.92 Å³ per atom, 7.73 g/cm³", "Neighbours: Pd1 has 4 Se (2 at 2.44 and 2 at 2.46 Å) [PdSe₄ square, angles 81 to 94°]. Pd2 has 4 Se (2 at 2.45 and 2 at 2.50 Å) [PdSe₄ square, angles 80 to 103°]. Pd3 has 4 Se (2 at 2.42 and 2 at 2.45 Å) [PdSe₄ square, angles 80 to 94°]. Se1 has 4 Pd (2 at 2.42 and 2 at 2.44 Å). Se2 has 4 Pd (2 at 2.45, 1 at 2.46 and 1 at 2.50 Å). The shortest Pd–Pd distance is 3.26 Å.", "Formation energy: −0.522 eV per atom, from fcc Pd (space group Fm-3m, ferromagnetic in the lowest state that our search found in PBE0, unlike the real metal) and trigonal Se (space group P3_121).", "Magnetism: no moments. No lower state with moments came from a search in r²SCAN, or from a start with high spins in PBE0.", "r²SCAN had relaxed the crystal to 20.08 Å³ per atom.", "Band gap (PBE0): 1.52 eV, indirect, from Z to a point near k = (0.47, 0, 0.5). At their nearest, the two edges' k-points lie 0.25 Å⁻¹ apart. The least direct gap is 1.58 eV, at a point near k = (0.47, 0, 0.5). On this structure r²SCAN's gap is 0.42 eV, from Γ to a point near k = (0.47, 0, 0.5), and its least direct gap is 0.53 eV. Here k is in the reciprocal axes of the conventional cell. PBE0 is meant for wide gaps. In our tests, those that it put under 5 eV were 0.5 eV too wide on average, though ZnO's and AgCl's were a little too narrow."]}, "run_times": {"this_calculation": ["The learned potential PET-MAD, first guess at the structure, which DFT may not use (48 atoms): 14 s on 4 vCPUs (AMD EPYC).", "r²SCAN single point, 5 runs (48 atoms): from 14 s (2 k-points) to 2.2 min (64 k-points) on 4 vCPUs, summing to 7.2 min.", "r²SCAN single point, 2 runs (48 atoms, 64 k-points): 32 to 37 s each on 16 vCPUs (AMD EPYC).", "r²SCAN relaxation, 2 runs (48 atoms): 1.9 min (2 k-points, 4 steps) and 2.0 min (24 k-points, 5 steps) on 4 vCPUs.", "r²SCAN relaxation (48 atoms, 64 k-points, 5 steps): 63 s on 16 vCPUs (AMD EPYC).", "PBE0 single point, 2 runs (48 atoms, 2 k-points): 22 to 26 s each on 16 vCPUs (AMD EPYC).", "PBE0 single point, 2 runs (48 atoms): 31 s (2 k-points, spin-polarised) and 46 s (4 k-points) on 32 vCPUs (AMD EPYC).", "PBE0 single point (48 atoms, 2 k-points): 4.2 min on 16 vCPUs (AMD EPYC).", "PBE0 single point (48 atoms, 2 k-points, spin-polarised): 6.8 min on 32 vCPUs (AMD EPYC).", "PBEsol+U single point (48 atoms, 4 k-points, spin-polarised): 27 s on 4 vCPUs (AMD EPYC 9R45).", "PBE0 relaxation (48 atoms, 2 k-points, 4 steps): 55 s on 16 vCPUs (AMD EPYC).", "r²SCAN single point with band energies, 3 runs (48 atoms, 24 k-points): from 27 s (bands at 19 k-points) to 38 s (bands at 24 k-points) on 16 vCPUs (AMD EPYC), summing to 93 s.", "PBE0 single point with band energies (48 atoms, 4 k-points, bands at 7 k-points): 2.9 min on 32 vCPUs (Intel Xeon).", "Together these used 9.2 vCPU-hours."]}}